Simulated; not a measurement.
{"formula": "MgZnSi2P4", "space_group": "I-4", "property": "Bader charges", "method": {"name": "r²SCAN, with Bader's analysis of the density", "program": "our DFT code", "known_error": "In our tests on over 100 crystals, our DFT code's and VASP's mean charges of an element differed by 0.01 e in the median, and by about 0.3 e at most, in perchlorates, where our DFT code's match a calculation with all the electrons."}, "notes": ["A Bader charge is not an oxidation state: in a salt it's usually smaller, and in an alloy it also counts how the atoms share the space.", "Our own script averages the atoms' charges, and gives any maximum of the density on a bond between two like atoms of a non-metal or metalloid to those atoms.", "The remaining notes are on the crystal's structure and ground state.", "The gap in r²SCAN is typically 20 to 30% too narrow, by our tests."], "structure": {"cell": {"a": 5.526, "c": 10.43}, "sites": [["Mg", "2a", 0, 0, 0], ["Zn", "2c", 0, 0.5, 0.25], ["Si", "2b", 0, 0, 0.5], ["Si", "2d", 0, 0.5, 0.75], ["P", "8g", 0.2201, 0.2414, 0.6288]], "relaxed_in": "r²SCAN", "starting_structure": "a calculated one from the Open Quantum Materials Database"}, "values": {"mean_charges_e": {"Mg": 1.62, "Zn": 0.68, "Si": 2.12, "P": -1.64}, "mean_basin_volumes_Å3": {"Mg": 6.5, "Zn": 14.8, "Si": 8.8, "P": 30.1}}, "ground_state": {"method": "r²SCAN", "program": "our DFT code", "energy_above_hull_meV_per_atom": 16, "magnetic_order": "none"}, "run_times": {"this_property": ["Our DFT code, r²SCAN single point with Bader charges (8 atoms, 245 k-points): 7 s on 4 vCPUs (AMD EPYC)."]}}